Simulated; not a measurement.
{"material": "amorphous SiO₂/largely crystalline HfO₂ with an oxide layer of 75% Ca and 25% Nb", "family": "dipole layers between amorphous silica and largely crystalline hafnia", "design": {"dopant": "Nb", "codopant": "Ca", "share": 75}, "added_cations_1e14_per_cm2": {"Ca": 5.44, "Nb": 1.81}, "method": "Learned potentials made this structure. NEP89 quenched the two films, and PET-MAD relaxed them, and then, with every mass set to 25 u, melted the middle of the stack at 5000 K, held it at 3200 K for 4.5 ps, cooled it to 1400 K in 9 ps and then to 100 K, and relaxed it. r²SCAN at 500 eV (PAW, Γ point, dipole correction) then relaxed it for up to 12 steps, towards 0.12 eV/Å. Atoms tagged 0 stayed where the potentials put them, and those tagged 2 moved as one body. The undoped stacks' and crystalline oxides' values were calculated beforehand in the DFT code, with the same PAW files. A threshold shift is the vacuum step of a blank, which is the same stack with a layer of HfO₂, less this stack's.", "check_against_measurements": "This method missed its check: for six elements, differences between mean shifts were 0.32 V off, where 0.25 was allowed and predicting no change gives 0.44. That supports a large change's direction, and not its size. The other quantities are unchecked. No measured shift was compared for Ca. No measured shift was compared for Nb.", "limits": "There is no silicon channel, gate metal or fixed charge, and the layer was put at the interface by hand. The potentials have no explicit long-range electrostatics. PET-MAD's energies favour large dipoles more than r²SCAN's do, so it probably exaggerates differences between layers. The slab's free faces can set its gap. The melt's height is fixed by an assumed volume for each oxide, which the added thickness mostly repeats.", "note": "This is one small glass. Its step scatters from glass to glass by 0.6 to 1.2 V, depending on the layer, so only the mean of many is a prediction. A state's shares are as the DFT code divides it among the atoms, and another division would give other shares.", "zero_of_the_shifts": "The blank only adds HfO₂ to HfO₂, which should shift nothing, yet its vacuum step lies 0.26 ± 0.05 V from that of the stack with no layer, for an unknown cause. So the zero of these shifts is unsure by about that much, and those from the blank were mostly more negative than the measured ones.", "threshold_shift_of_all_cells_V": {"mean": -0.777, "standard_error": 0.077, "cells": 128, "mean_from_the_stack_with_no_layer": -0.513}, "r2SCAN": {"vacuum_step_hafnia_less_silica_eV": -0.282, "slab_gap_eV": 3.037, "highest_filled_state_shares": {"Si": 0.0, "O": 0.96, "Hf": 0.04, "Ca": 0.0, "Nb": 0.0}, "lowest_empty_state_shares": {"Si": 0.01, "O": 0.32, "Hf": 0.01, "Ca": 0.01, "Nb": 0.65}, "threshold_shift_V": -1.244, "largest_force_left_eV_per_angstrom": 0.882, "dopants": {"Ca": {"effective_coordination_number": 4.81, "oxygen_bond_angstrom": 2.321, "share_of_its_oxygens_on_Si": 0.52, "share_of_its_oxygens_on_Hf": 0.66}, "Nb": {"effective_coordination_number": 4.7, "oxygen_bond_angstrom": 1.923, "share_of_its_oxygens_on_Si": 0.33, "share_of_its_oxygens_on_Hf": 0.56}}, "Si_O_Si_bridges": 41, "oxygens_on_one_Si": 14, "O_O_bonds": 0}, "structure_from_the_learned_potentials": {"cell_angstrom": [10.5, 10.5, 29.0], "elements": "Si Si O O Si O Si O Si Si O O O O O O Si O O Si O O Si O O O O O Si O O O O Si O O Si Si O O Si O Si Si O O Si Si O O O O O O Si O O O O O O O Si O O Si O Si Si O O Si O O O Hf Hf O Hf Hf O Hf Hf O O O O O O Hf O O O O O O O O O Hf Hf O O O Hf Hf O O O Hf O O O O Hf O Hf O O Hf Hf O Hf Hf Hf Hf O O O O O Hf O Hf O O O O O Hf O O O Hf O O Ca O O O O Ca O O Ca Ca Ca O Nb O Ca O Nb", "tags": "1010111100011110001000011011000000011001111000111010100111000110000100011122122211121221221112212221211211121222212111221211212111222211212111221111111111111111111", "positions_angstrom": [[0.269, 5.196, 11.265], [3.743, 7.962, 6.296], [8.296, 0.233, 17.672], [6.683, 7.696, 8.191], [7.791, 1.592, 12.26], [1.208, 7.915, 9.579], [4.713, 4.017, 16.262], [2.693, 5.624, 9.32], [7.82, 4.75, 7.35], [2.595, 2.684, 7.626], [5.491, 1.182, 6.463], [6.683, 8.379, 12.324], [4.166, 7.069, 12.162], [4.047, 0.67, 13.917], [6.359, 6.658, 10.622], [7.615, 5.301, 8.868], [2.109, 6.927, 8.606], [10.08, 1.79, 8.462], [6.573, 9.611, 9.962], [6.416, 6.373, 9.076], [4.412, 10.348, 8.425], [3.906, 3.559, 7.945], [4.159, 0.345, 6.888], [5.262, 2.498, 16.541], [6.294, 5.682, 12.946], [9.396, 4.462, 7.186], [2.231, 1.89, 16.162], [4.853, 0.609, 11.104], [6.806, 7.455, 6.58], [1.114, 6.364, 7.474], [6.284, 1.548, 8.959], [2.072, 2.208, 9.062], [2.573, 7.153, 5.444], [4.028, 4.717, 9.066], [5.128, 5.672, 8.413], [0.453, 3.863, 10.286], [10.052, 7.763, 9.673], [6.64, 1.864, 7.394], [7.368, 5.939, 6.324], [9.711, 4.948, 12.423], [0.136, 1.541, 12.741], [9.088, 1.838, 13.307], [7.575, 9.21, 11.177], [9.496, 8.738, 6.652], [3.752, 9.564, 5.996], [1.523, 3.654, 6.952], [4.792, 1.329, 12.572], [0.564, 2.321, 9.728], [4.611, 4.266, 10.466], [0.493, 5.216, 5.256], [3.832, 4.501, 17.577], [6.892, 3.44, 7.117], [3.777, 2.571, 12.495], [9.544, 8.254, 8.213], [1.056, 6.641, 5.882], [9.98, 6.214, 10.193], [8.971, 8.497, 10.687], [0.307, 1.428, 11.11], [3.296, 7.754, 7.861], [2.926, 1.389, 6.735], [8.011, 1.134, 6.996], [8.039, 0.03, 11.941], [2.51, 7.202, 12.46], [10.473, 7.84, 5.699], [5.292, 7.533, 5.964], [9.605, 1.288, 6.968], [10.063, 10.273, 6.586], [5.485, 0.287, 9.617], [0.107, 3.94, 6.248], [7.954, 8.522, 6.11], [10.096, 2.412, 5.86], [5.846, 6.997, 12.144], [6.567, 4.058, 18.366], [5.745, 7.547, 18.062], [1.997, 3.996, 21.927], [8.716, 0.495, 23.308], [7.073, 2.081, 17.818], [4.715, 7.501, 21.733], [3.47, 0.498, 23.318], [6.13, 2.247, 22.208], [1.734, 5.897, 11.799], [1.869, 9.225, 18.487], [2.737, 2.341, 14.322], [9.967, 4.0, 21.722], [0.653, 1.99, 20.022], [9.966, 0.498, 21.726], [4.766, 2.251, 23.684], [5.862, 9.273, 20.072], [4.715, 0.501, 21.73], [0.883, 5.748, 22.208], [8.514, 2.155, 19.302], [5.763, 0.299, 17.96], [3.387, 5.588, 19.81], [9.964, 7.499, 21.723], [1.996, 7.5, 21.928], [0.08, 8.119, 17.912], [10.014, 2.25, 23.682], [7.574, 9.248, 23.732], [7.573, 5.743, 23.737], [7.088, 9.23, 18.381], [6.13, 9.248, 22.21], [8.173, 2.567, 16.261], [6.335, 1.714, 13.062], [2.323, 2.248, 23.744], [9.737, 7.529, 19.681], [9.664, 0.556, 19.536], [1.024, 3.85, 18.072], [2.324, 9.248, 23.743], [0.639, 9.258, 20.094], [3.468, 7.498, 23.32], [7.245, 0.497, 21.917], [4.716, 4.005, 21.733], [1.995, 0.498, 21.93], [3.34, 9.2, 19.943], [0.883, 2.247, 22.212], [2.282, 9.479, 15.646], [7.016, 5.97, 17.669], [8.57, 5.676, 16.181], [10.015, 9.244, 23.683], [8.719, 7.494, 23.309], [1.839, 2.064, 18.268], [7.572, 2.245, 23.731], [4.502, 0.501, 19.644], [4.411, 7.415, 19.646], [0.882, 9.247, 22.211], [2.018, 5.579, 18.296], [7.246, 3.998, 21.918], [5.862, 5.832, 20.076], [7.86, 2.644, 11.114], [5.838, 2.155, 20.034], [7.242, 7.496, 21.924], [3.468, 3.997, 23.319], [10.014, 5.745, 23.679], [8.718, 3.995, 23.307], [8.081, 7.903, 17.169], [0.485, 0.462, 17.94], [4.765, 5.748, 23.694], [8.544, 9.213, 19.781], [2.322, 5.748, 23.739], [4.845, 4.028, 19.584], [0.684, 5.999, 19.879], [8.573, 6.061, 19.014], [4.767, 9.25, 23.689], [6.128, 5.745, 22.216], [10.187, 8.28, 14.914], [5.95, 5.067, 16.028], [9.668, 0.932, 15.994], [1.054, 2.71, 13.383], [0.598, 0.199, 13.607], [3.79, 3.968, 14.879], [1.93, 8.698, 12.263], [4.22, 0.368, 16.2], [3.089, 0.3, 18.112], [3.431, 2.407, 19.458], [7.851, 4.764, 11.182], [9.689, 4.043, 19.491], [4.18, 4.662, 12.506], [2.841, 7.49, 18.127], [9.817, 7.106, 16.384], [0.813, 6.092, 16.6], [7.741, 4.199, 14.745], [2.261, 7.159, 14.076], [1.368, 8.928, 14.208]]}, "structure_after_r2SCAN": {"cell_angstrom": [10.5, 10.5, 29.0], "elements": "Si Si O O Si O Si O Si Si O O O O O O Si O O Si O O Si O O O O O Si O O O O Si O O Si Si O O Si O Si Si O O Si Si O O O O O O Si O O O O O O O Si O O Si O Si Si O O Si O O O Hf Hf O Hf Hf O Hf Hf O O O O O O Hf O O O O O O O O O Hf Hf O O O Hf Hf O O O Hf O O O O Hf O Hf O O Hf Hf O Hf Hf Hf Hf O O O O O Hf O Hf O O O O O Hf O O O Hf O O Ca O O O O Ca O O Ca Ca Ca O Nb O Ca O Nb", "tags": "1010111100011110001000011011000000011001111000111010100111000110000100011122122211121221221112212221211211121222212111221211212111222211212111221111111111111111111", "positions_angstrom": [[0.396, 5.174, 11.248], [3.743, 7.962, 6.296], [8.598, -0.012, 17.345], [6.683, 7.696, 8.191], [7.646, 1.502, 12.51], [1.226, 7.933, 9.554], [5.003, 3.812, 15.949], [2.677, 5.601, 9.28], [7.82, 4.75, 7.35], [2.595, 2.684, 7.626], [5.491, 1.182, 6.463], [6.793, 8.594, 12.176], [4.401, 6.957, 12.152], [3.732, 0.3, 13.641], [6.484, 6.721, 10.594], [7.615, 5.301, 8.868], [2.109, 6.927, 8.606], [10.08, 1.79, 8.462], [6.642, 9.569, 9.733], [6.416, 6.373, 9.076], [4.412, 10.348, 8.425], [3.906, 3.559, 7.945], [4.159, 0.345, 6.888], [5.504, 2.27, 16.146], [6.708, 5.948, 12.922], [9.396, 4.462, 7.186], [2.434, 1.68, 15.865], [4.85, 0.38, 11.015], [6.806, 7.455, 6.58], [1.114, 6.364, 7.474], [6.284, 1.548, 8.959], [2.072, 2.208, 9.062], [2.573, 7.153, 5.444], [4.028, 4.717, 9.066], [5.128, 5.672, 8.413], [0.414, 3.853, 10.228], [10.091, 7.785, 9.673], [6.64, 1.864, 7.394], [7.368, 5.939, 6.324], [9.876, 4.863, 12.434], [0.186, 1.369, 12.648], [9.135, 1.579, 13.258], [7.652, 9.366, 10.98], [9.496, 8.738, 6.652], [3.752, 9.564, 5.996], [1.523, 3.654, 6.952], [4.799, 0.904, 12.547], [0.572, 2.306, 9.7], [4.62, 4.308, 10.476], [0.493, 5.216, 5.256], [4.178, 4.275, 17.294], [6.892, 3.44, 7.117], [4.254, 2.414, 12.546], [9.544, 8.254, 8.213], [1.056, 6.641, 5.882], [10.015, 6.25, 10.269], [9.07, 8.608, 10.669], [0.295, 1.361, 11.014], [3.296, 7.754, 7.861], [2.926, 1.389, 6.735], [8.011, 1.134, 6.996], [8.031, 0.414, 11.356], [2.75, 7.049, 12.4], [10.473, 7.84, 5.699], [5.292, 7.533, 5.964], [9.605, 1.288, 6.968], [10.063, 10.273, 6.586], [5.523, 0.227, 9.551], [0.107, 3.94, 6.248], [7.954, 8.522, 6.11], [10.096, 2.412, 5.86], [6.044, 7.137, 12.12], [6.899, 3.817, 17.983], [6.032, 7.299, 17.684], [2.337, 3.744, 21.547], [9.057, 0.243, 22.929], [7.383, 1.827, 17.5], [5.055, 7.249, 21.353], [3.81, 0.246, 22.938], [6.471, 1.995, 21.828], [1.848, 5.83, 11.732], [2.185, 8.995, 18.066], [2.824, 2.285, 14.1], [10.308, 3.748, 21.342], [0.951, 1.762, 19.685], [10.306, 0.246, 21.346], [5.106, 1.999, 23.305], [6.187, 9.033, 19.694], [5.056, 0.249, 21.35], [1.224, 5.496, 21.828], [8.84, 1.907, 18.943], [6.058, 0.044, 17.56], [3.706, 5.354, 19.485], [10.305, 7.247, 21.343], [2.336, 7.247, 21.548], [0.359, 7.92, 17.526], [10.354, 1.998, 23.302], [7.914, 8.996, 23.352], [7.914, 5.491, 23.357], [7.392, 8.976, 18.002], [6.471, 8.996, 21.83], [8.51, 2.327, 15.972], [6.323, 0.794, 13.242], [2.663, 1.996, 23.364], [10.084, 7.297, 19.314], [9.961, 0.287, 19.204], [1.334, 3.615, 17.728], [2.664, 8.996, 23.363], [0.972, 8.998, 19.706], [3.808, 7.246, 22.94], [7.586, 0.245, 21.537], [5.056, 3.753, 21.353], [2.336, 0.246, 21.55], [3.671, 8.96, 19.527], [1.223, 1.995, 21.832], [2.421, 9.208, 15.665], [7.306, 5.731, 17.262], [8.866, 5.422, 15.848], [10.355, 8.992, 23.303], [9.06, 7.242, 22.929], [2.137, 1.841, 18.007], [7.913, 1.993, 23.351], [4.827, 0.255, 19.274], [4.713, 7.171, 19.275], [1.222, 8.995, 21.831], [2.331, 5.332, 17.965], [7.586, 3.746, 21.538], [6.201, 5.585, 19.696], [7.305, 3.048, 12.228], [6.184, 1.9, 19.622], [7.583, 7.243, 21.545], [3.808, 3.745, 22.939], [10.355, 5.493, 23.3], [9.059, 3.743, 22.927], [8.34, 7.686, 16.734], [0.789, 0.241, 17.636], [5.106, 5.496, 23.314], [8.852, 8.94, 19.4], [2.663, 5.496, 23.359], [5.175, 3.794, 19.229], [1.003, 5.749, 19.518], [8.927, 5.863, 18.552], [5.108, 8.998, 23.309], [6.469, 5.493, 21.836], [10.478, 8.065, 14.584], [6.218, 4.842, 15.643], [10.022, 0.712, 15.782], [1.071, 2.593, 13.232], [0.698, 0.033, 13.444], [3.931, 3.874, 14.684], [2.184, 8.542, 12.129], [4.467, 0.183, 15.869], [3.394, 0.119, 17.78], [3.753, 2.18, 19.162], [8.022, 4.956, 11.231], [9.974, 3.816, 19.12], [4.994, 4.416, 12.6], [3.139, 7.226, 17.764], [10.093, 6.861, 16.059], [1.085, 5.846, 16.281], [8.398, 3.91, 14.37], [2.482, 7.05, 13.996], [1.627, 8.844, 14.073]]}, "run_times": ["melt and quench of 2 cells with the learned potential PET-MAD, 64 runs (163 atoms): 3,437 to 7,328 s each on 4 vCPUs (AMD EPYC).", "r²SCAN relaxation, 128 runs (163 atoms): 124 to 927 s each on 16 vCPUs (AMD EPYC, Intel Xeon).", "HSE06 single point, 4 runs (163 atoms): 582 to 1,084 s each on 16 vCPUs (AMD EPYC, Intel Xeon)."]}